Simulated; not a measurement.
{"formula": "ScInO3", "space_group": "R-3", "property": "point defect", "of": {"defect": "O vacancy"}, "method": {"name": "DD-RSH-CAM supercell at one k-point, with the atoms held where r²SCAN left them after a search in PBEsol, and corrected for its size", "program": "VASP 6.6.1, with our DFT code for the band gap and the permittivities, and pydefect 0.10.1 for the correction", "known_error": "Seven anion vacancies' levels were 0.2 eV from measured ones on average."}, "notes": ["Charges from +2 to 0 were calculated, in a supercell of 60 atoms whose images lie 9.6 Å apart. There, at one mean-value k-point, away from Γ, VASP relaxed six defect structures with PBEsol, and then, with r²SCAN, the best at each charge that the defect held. A relaxation stops, often at its first step in the second functional, once it is predicted to gain under 4 meV more in the first or 8 meV in the second, and that gain is counted. One that runs out of steps may have up to 50 meV left. The size correction (after Kumagai and Oba) uses a static permittivity of 14.4 to 16.0 by axis.", "The remaining notes are on the crystal's structure and ground state.", "The gap in r²SCAN is typically 20 to 30% too narrow, by our tests."], "caution": "Some of these results are doubtful; see the notes after them.", "values": {"host_band_gap_eV": 5.92, "stable_charges": [2, 1, 0], "further_charges_may_be_stable": true, "transition_levels": [{"charges": "+2/+1", "above_valence_band_eV": 3.58, "below_conduction_band_eV": 2.34}, {"charges": "+1/0", "above_valence_band_eV": 3.7, "below_conduction_band_eV": 2.23}]}, "structure": {"cell": {"a": 5.418, "c": 14.408}, "sites": [["Sc", "6c", 0, 0, 0.1455], ["In", "6c", 0, 0, 0.3579], ["O", "18f", 0.0082, 0.3029, 0.7519]], "relaxed_in": "r²SCAN", "starting_structure": "a calculated one from the Open Quantum Materials Database"}, "ground_state": {"method": "r²SCAN", "program": "our DFT code", "energy_above_hull_meV_per_atom": 37, "magnetic_order": "none"}, "notes_on_the_results": {"notes": ["VASP then ran DD-RSH-CAM on three of the defect's structures and on the perfect cell, with the atoms held. Those are the states that were stable in r²SCAN or might become so, and the hybrid hasn't tested any other charge. The valence-band top is the perfect cell's highest level, moved by r²SCAN's step from its k-point to the true top, and the gap of 5.9 eV is DD-RSH-CAM's by our DFT code. DD-RSH-CAM's share of exact exchange falls from 100% at short range to 23% at long range, which is the inverse of the crystal's electronic permittivity, and is half way between at 0.3 Å.", "As the Fermi level rises through the gap, the defect's charge goes from +2 to +1, then 0. (+2/+1) lies 3.58 eV above the valence-band top and 2.34 eV below the conduction-band bottom. (+1/0) lies 3.70 eV above the valence-band top and 2.23 eV below the conduction-band bottom. No negative state was found to be stable in the gap.", "Counting from the valence-band top, the study from r²SCAN's energies, in HSE06's gap of 4.9 eV, has (+2/+1) at 2.72 eV; (+1/0) at 2.82 eV. That puts (+2/+1) 2.15 eV and (+1/0) 2.06 eV below HSE06's conduction-band bottom.", "At a charge of +2, its 2 nearest Sc (at first 2.07 to 2.19 Å away) move about 0.25 Å outwards, and its 2 nearest In (at first 2.13 to 2.26 Å away) move about 0.2 Å outwards. At a charge of +1, with one unpaired electron and 32% of the atoms' spin on one In, its 2 nearest Sc (at first 2.07 to 2.19 Å away) move about 0.15 Å outwards, and its 2 nearest In (at first 2.13 to 2.26 Å away) move by under 0.05 Å on average. At a charge of 0, its 2 nearest Sc (at first 2.07 to 2.19 Å away) move about 0.1 Å outwards, and its 2 nearest In (at first 2.13 to 2.26 Å away) move by up to 0.4 Å inwards.", "No run was made at a negative charge, since the search stops where PBEsol shows no level of the defect's own for more electrons, so such a state isn't ruled out.", "The charge +1 is stable by only 0.06 eV, which is within this method's error, so it may not be stable at all. In our tests on nine oxides of Zn, Cd or main-group metals, DD-RSH-CAM's gap was always wider than the measured one, by 0.7 eV on average. So this gap may be too wide, and levels may lie nearer one edge or both than is given."]}, "run_times": {"this_property": ["Our DFT code, r²SCAN DFPT permittivity and Born charges with their ground state (10 atoms, 98 k-points, further k-points of its own for the field's response): 8 s on 16 vCPUs (AMD EPYC).", "Our DFT code, RPA@r²SCAN dielectric matrix at one q-point with its ground state (10 atoms, 4 k-points, 1,096 empty bands, 150 eV screening cutoff): 15 s on 16 vCPUs (AMD EPYC).", "Our DFT code, DD-RSH-CAM single point (10 atoms, 50 k-points): 16 s on 16 vCPUs (Intel Xeon).", "Our DFT code, DD-RSH-CAM's screened stand-in single point with band energies (10 atoms, 50 k-points, bands at 2 k-points): 34 s on 16 vCPUs (AMD EPYC).", "Our DFT code, r²SCAN single point (10 atoms, 98 k-points): 6 s on 4 vCPUs (Intel Xeon 6975P-C).", "Our DFT code, HSE06 single point with band energies (10 atoms, 50 k-points, bands at 2 k-points): 25 s on 16 vCPUs (AMD EPYC).", "Our DFT code, r²SCAN single point with band energies (10 atoms, 196 k-points, bands at 4 k-points): 4 s on 4 vCPUs (AMD EPYC 9R45).", "Our DFT code, r²SCAN DFPT Γ-point phonons, permittivity and Born charges with their ground state (10 atoms, 98 k-points, further k-points of its own for the field's response): 34 s on 4 vCPUs (Intel Xeon Platinum 8488C).", "pydefect, finite-size charge corrections, 8 runs: 2 to 4 s each on 4 vCPUs (AMD EPYC), summing to 21 s.", "Its runs, timed or not, include those on the perfect crystal, and the semilocal search for the defect's structures."]}}